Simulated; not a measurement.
{"formula": "LiInSi2O6", "space_group": "C2/c", "property": "Seebeck coefficient against doping and temperature", "of": {"carriers": "holes"}, "method": {"name": "Boltzmann equation at a constant relaxation time, on HSE06's bands with spin–orbit coupling, as our own script fitted them to its levels and r²SCAN's", "program": "The DFT code and BoltzTraP2 26.3.1", "known_error": "In our only tests with gaps over 1 eV in r²SCAN, on three oxides and TiCoSb, whose gaps reach 2.2 eV, it fell short of all 14 measured coefficients, typically by a third."}, "notes": ["BoltzTraP2 interpolated the bands from 205 k-points that symmetry leaves distinct, and misses further points near the edges by about 2 meV.", "Each mass is that of one parabolic band with as many holes and the same conductivity or Seebeck coefficient.", "The values without an axis are for grains of all orientations side by side. In so low a symmetry the axes are the conductivity's principal ones, which are found anew at each doping and temperature.", "While one sign of carrier conducts, the coefficient depends on how the relaxation time changes with energy, and not on its length. The second set of values has scattering in proportion to the density of states, which in doped crystals missed measurements by more, nearly always falling short, and sometimes had the wrong sign.", "Doping only moves the Fermi level in the static crystal's bands, which is crude at 10²¹ per cm³. Phonon drag and polarons are left out, and whether the crystal can be so doped or so heated isn't calculated.", "The remaining notes are on the crystal's structure and ground state.", "The gap in r²SCAN is typically 20 to 30% too narrow, by our tests."], "caution": "Some of these results are doubtful; see the notes after them.", "values": {"net_doping_per_cm3": [1e+18, 1e+19, 1e+20, 1e+21], "seebeck_coefficient_microvolt_per_K": {"300 K": [727, 529, 332, 144], "600 K": [794, 596, 398, 202], "900 K": [836, 638, 440, 244]}, "seebeck_coefficient_with_scattering_by_density_of_states_microvolt_per_K": {"300 K": [679, 481, 286, 115], "600 K": [760, 562, 364, 170], "900 K": [801, 603, 404, 208]}, "seebeck_coefficient_by_axis_microvolt_per_K": {"best conducting": {"300 K": [736, 537, 340, 146], "600 K": [788, 590, 392, 192], "900 K": [822, 624, 425, 227]}, "second": {"300 K": [724, 526, 331, 160], "600 K": [809, 611, 413, 216], "900 K": [846, 648, 449, 252]}, "third": {"300 K": [710, 511, 310, 96], "600 K": [776, 578, 380, 194], "900 K": [859, 661, 463, 276]}}, "conductivity_over_relaxation_time_1e18_per_ohm_m_s": {"300 K": [0.006, 0.06, 0.6, 5.4], "600 K": [0.0045, 0.045, 0.45, 4.1], "900 K": [0.0034, 0.034, 0.34, 3.2]}, "conductivity_over_relaxation_time_by_axis_1e18_per_ohm_m_s": {"best conducting": {"300 K": [0.0089, 0.089, 0.89, 8.4], "600 K": [0.0067, 0.067, 0.67, 6.2], "900 K": [0.0049, 0.049, 0.49, 4.5]}, "second": {"300 K": [0.006, 0.06, 0.59, 5.5], "600 K": [0.0049, 0.049, 0.48, 4.7], "900 K": [0.004, 0.04, 0.39, 3.8]}, "third": {"300 K": [0.0032, 0.032, 0.31, 2.3], "600 K": [0.0019, 0.019, 0.18, 1.6], "900 K": [0.0015, 0.015, 0.14, 1.3]}}, "fermi_level_below_the_valence_band_top_eV": {"300 K": [-0.16, -0.1, -0.04, 0.04], "600 K": [-0.37, -0.26, -0.14, 0.0], "900 K": [-0.61, -0.43, -0.25, -0.06]}, "conductivity_mass_in_electron_masses": {"300 K": [4.7, 4.7, 4.7, 5.2], "600 K": [6.3, 6.3, 6.3, 6.8], "900 K": [8.2, 8.2, 8.2, 8.7]}, "seebeck_mass_in_electron_masses": {"300 K": [6.1, 6.1, 6.1, 5.7], "600 K": [5.1, 5.1, 5.1, 4.9], "900 K": [4.7, 4.7, 4.7, 4.6]}, "highest_power_factor_over_relaxation_time_1e10_W_per_m_K2_s": {"300 K": 11, "600 K": 17, "900 K": 19}, "doping_at_that_power_factor_per_cm3": {"300 K": 7e+20, "600 K": 1e+21, "900 K": 1e+21}, "seebeck_coefficient_at_that_power_factor_microvolt_per_K": {"300 K": 170, "600 K": 202, "900 K": 244}, "gap_of_these_bands_eV": 5.69}, "structure": {"cell": {"a": 9.813, "b": 9.103, "c": 5.392, "beta": 110.57}, "sites": [["Li", "4e", 0, 0.242, 0.25], ["In", "4e", 0, 0.8918, 0.25], ["Si", "8f", 0.1979, 0.4151, 0.7192], ["O", "8f", 0.1229, 0.083, 0.1641], ["O", "8f", 0.1267, 0.2569, 0.6304], ["O", "8f", 0.1466, 0.4805, 0.9554]], "relaxed_in": "r²SCAN", "starting_structure": "a measured one from the Crystallography Open Database"}, "ground_state": {"method": "r²SCAN", "program": "dft", "energy_above_hull_meV_per_atom": 0, "magnetic_order": "none"}, "notes_on_the_results": {"notes": ["The bands are r²SCAN's, corrected by a fit to HSE06's own levels at 38 k-points. Near the edges the fit misses a point that is left out of it by about 3 meV, on average.", "The bands have a gap of 5.69 eV, against a gap of 4.58 eV in r²SCAN with spin–orbit coupling.", "Within 0.3 eV of their top, the valence bands have maxima at a point near k = (0, 0.53, 0) (2 valleys), at the zone-boundary point k = (1, 0, 0) (one valley, 0.13 eV lower), at the zone-boundary point k = (1, 0, 0) (one valley, 0.15 eV lower) and at the zone-boundary point k = (1, 0, 0) (one valley, 0.25 eV lower). Here k is in the reciprocal axes of the conventional cell. Valleys with a barrier of under 15 meV between them count as one.", "The highest power factor is sought among the dopings of 10¹⁷ to 10²¹ per cm³ that give the coefficient the carriers' own sign, and leave the Fermi level within 0.5 eV of the gap. At 600 and 900 K it is still rising at one of those limits."]}, "run_times": {"this_property": ["r²SCAN+SOC single point with band energies, 5 runs (20 atoms, 45 k-points): from 11 s (bands at 8 k-points) to 32 s (bands at 114 k-points) on 16 vCPUs (AMD EPYC), summing to 1.7 min.", "Gaussian-process model of a hybrid's correction to the bands, 3 runs: 1 to 2 s each on 4 vCPUs (AMD EPYC), summing to 4 s.", "HSE06+SOC single point with band energies, 2 runs (20 atoms, 18 k-points, light settings): 80 s (bands at 18 k-points) and 88 s (bands at 12 k-points) on 16 vCPUs (AMD EPYC).", "BoltzTraP2, band interpolation and Boltzmann transport (20 atoms, 13 bands, 205 irreducible k-points): 4 s on 4 vCPUs (AMD EPYC).", "BoltzTraP2, band interpolation and search for valleys (20 atoms, 13 bands, 205 irreducible k-points): 3 s on 4 vCPUs (AMD EPYC).", "Together these used 72 vCPU-minutes."]}}